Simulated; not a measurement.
{"formula": "HfNb2Mo", "space_group": "Immm", "property": "relaxed structure and formation energy", "method": {"name": "r²SCAN", "program": "dft", "known_error": "On alloys and other crystals with few anions or none in our tests, it missed measured formation enthalpies by 0.05 eV per atom and volumes by 1.5% on average. Its competing phases and elements may have used any of our builds. Put on one zero, their energies agreed within 0.13 meV per atom in nine of ten, but about one magnetic run in fifty ended in another state."}, "notes": ["A learned potential took the relaxation's first steps, and DFT finished it. No distortion of lower symmetry was looked for, except any that an order of spins or orbitals brings, so the crystal may be unstable against one.", "The values with spin–orbit coupling rest on a further run, with no atom moved. All the others leave it out.", "The hull is built from a list of measured and predicted phases of these elements, in the same method. Most of those were relaxed by a learned potential and then loosely by DFT, which in a few left the potential's cell as it was.", "In our tests the cohesive energies of 22 transition metals missed by 0.4 eV per atom on average, and a compound carries its elements' errors in proportion.", "The states at the Fermi level are averaged over about 0.1 eV.", "The formation energy is relative to hcp Hf, bcc Nb and bcc Mo.", "Our list of phases has no other structure of this formula, so none was compared."], "values": {"formation_energy_eV_per_atom": -0.055, "energy_above_hull_meV_per_atom": 20, "cohesive_energy_eV_per_atom": 6.27, "band_gap_eV": 0.0, "states_at_fermi_level_per_eV_per_atom": 1.02, "unenhanced_sommerfeld_coefficient_mJ_per_K2_per_mol_of_atoms": 2.39, "density_g_per_cm3": 10.48, "volume_Å3_per_atom": 18.24, "magnetic_order": "none", "formation_energy_with_spin_orbit_eV_per_atom": -0.058, "band_gap_with_spin_orbit_eV": 0.0, "states_at_fermi_level_with_spin_orbit_per_eV_per_atom": 1.02, "dimensions_of_bonding": 3, "is_polar": false, "nearest_neighbours_Å": {"Nb–Mo": 2.73, "Hf–Mo": 2.88}, "neighbours": {"Hf": "4 Mo at 2.88 Å, 8 Nb (4 at 3.01 and 4 at 3.21 Å) and 2 Hf at 3.29 Å", "Nb": "4 Mo (2 at 2.73 and 2 at 3.45 Å), 6 Nb (4 at 2.90 and 2 at 3.29 Å) and 4 Hf (2 at 3.01 and 2 at 3.21 Å)", "Mo": "8 Nb (4 at 2.73 and 4 at 3.45 Å), 4 Hf at 2.88 Å and 2 Mo at 3.29 Å"}, "lowest_mixture_of_other_formulas": [{"formula": "Nb2Mo", "space_group": "I4/mmm", "share_of_atoms": 0.75, "formation_energy_eV_per_atom": -0.1, "structure_is_from": "Alexandria"}, {"formula": "Hf", "share_of_atoms": 0.25}], "energy_above_that_mixture_meV_per_atom": 20}, "structure": {"cell": {"a": 3.293, "b": 4.716, "c": 9.394}, "sites": [["Hf", "2a", 0, 0, 0], ["Nb", "4j", 0.5, 0, 0.2677], ["Mo", "2c", 0.5, 0.5, 0]], "relaxed_in": "r²SCAN", "before_relaxation": {"source": "a calculated one from the Alexandria database", "space_group": "Immm", "cell": {"a": 3.304, "b": 4.729, "c": 9.419}, "sites": [["Hf", "2a", 0, 0, 0], ["Nb", "4j", 0.5, 0, 0.2664], ["Mo", "2c", 0.5, 0.5, 0]]}}, "notes_on_the_results": {"notes": ["The relaxed crystal is itself among the listed phases, one from Alexandria.", "No lower state came from starting with parallel or opposed spins."]}, "run_times": {"relaxation_and_ground_state": ["The learned potential PET-MAD, first guess at the structure, which DFT may not use (4 atoms): 13 s on 4 vCPUs (Intel Xeon).", "r²SCAN single point, 17 runs: from 5 s (4 atoms, 128 k-points, spin-polarised) to 39 s (8 atoms, 216 k-points, spin-polarised, light settings) on 4 vCPUs, summing to 3.4 min.", "r²SCAN relaxation, 2 runs (4 atoms): 7 s (480 k-points, 8 steps) and 29 s (2,880 k-points, 6 steps) on 4 vCPUs (AMD EPYC 9R45).", "r²SCAN single point with band energies (4 atoms, 648 k-points, bands at 438 k-points): 13 s on 4 vCPUs (AMD EPYC 9R45).", "r²SCAN single point with density of states (4 atoms, 2,000 k-points): 11 s on 4 vCPUs (AMD EPYC 9R45).", "r²SCAN+SOC single point with density of states (4 atoms, 2,000 k-points): 44 s on 4 vCPUs (Intel Xeon 6975P-C).", "Together these used 22 vCPU-minutes."]}}